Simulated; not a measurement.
{"formula": "Sc6Ru5Ga", "space_group": "Immm", "property": "optical response and colour of a metal", "method": {"name": "r²SCAN", "program": "dft", "known_error": "In our tests on 21 metals, its reflectance near 633 nm missed the measured one by 4 percentage points in the median, but by 19 to 28 in copper, TiN and AuAl₂, and in an earlier test by 38 in VN."}, "notes": ["The spectrum is that of independent particles, without local fields or spin–orbit coupling. The free electrons' damping isn't calculated, but taken as 0.1 eV. The transitions between bands are smeared by 0.1 eV, and their lifetimes, which would smooth peaks and dips, are left out.", "A reflectance is a flat surface's at normal incidence, and the colour is that of its mirror reflection in daylight. They and ε are means over polarisations. The film is free-standing and has that mean ε, and the sunlight is AM1.5G. The sphere is far smaller than the wavelength, and a value for a range is a mean over photon energy. The dip is the lowest clear local minimum from 390 to 750 nm, and its place is only rough.", "The lowest plasmon is taken as the first energy at which ε₁ rises through zero with an ε₂ under 2, or under 5 if that zero is sharp. The strongest peak of energy loss can lie far higher. Over 8 eV ε₁ often grazes zero, so the plasmon can be many eV wide, and another zero could have counted. Its energy hasn't been tested against measurement."], "values": {"unscreened_plasma_energy_of_free_electrons_eV": 4.14, "least_unscreened_plasma_energy_over_polarisations_eV": 3.75, "polarisation_of_plasmon_and_onset": "along b", "lowest_plasmon_eV": 11.72, "interband_onset_eV": null, "reflectance_percent": {"450 nm": 40, "550 nm": 45, "633 nm": 48, "650 nm": 49}, "permittivity_at_633_nm": {"ε1": 0.16, "ε2": 14}, "dip_in_reflectance": {"wavelength_nm": 440, "reflectance_percent": 40}, "interband_ε2": {"0.5 eV": 96, "0.75 eV": 71, "1 eV": 37, "1.25 eV": 21, "1.5 eV": 16, "2 eV": 14, "3 eV": 14, "5 eV": 11}, "colour_CIELAB": {"L*": 73, "a*": 1, "b*": 5, "C*": 5}, "sunlight_absorbed_by_an_opaque_piece_percent": 41, "daylight_through_a_10_nm_film_percent": 32, "width_of_hyperbolic_range_eV": 0.0, "absorption_of_a_small_sphere_in_water_um2_per_um3": {"400 to 700 nm": 15, "700 to 1350 nm": 6.4}, "mean_interband_ε2_from_800_to_2500_nm": 45}, "structure": {"cell": {"a": 4.54, "b": 6.467, "c": 13.579}, "sites": [["Sc", "4g", 0, 0.236, 0], ["Sc", "8l", 0, 0.257, 0.3286], ["Ru", "2b", 0, 0.5, 0.5], ["Ru", "4i", 0, 0, 0.1674], ["Ru", "4j", 0.5, 0, 0.338], ["Ga", "2c", 0.5, 0.5, 0]], "relaxed_in": "r²SCAN", "starting_structure": "a calculated one from the Alexandria database"}, "ground_state": {"method": "r²SCAN", "program": "dft", "energy_above_hull_meV_per_atom": 0, "magnetic_order": "none"}, "notes_on_the_results": {"notes": ["The free electrons' plasma energy is 4.14 eV (3.9 along a, 4.7 along b and 3.8 along c). The plasmon is given for light polarised along b, where the crystal conducts best. That polarisation's ε₁ first rises through zero at 1.84 eV, but with an ε₂ of 15 that is too damped to count as a plasmon. The lowest zero that is sharp, or has little loss, is the plasmon at 11.72 eV.", "Up to 8 eV, the mean ε₂ of the transitions between bands has a local peak of 20 at 4.0 eV. For light polarised along b, the ε₂ of the transitions between bands is already over 1 at 0.3 eV, the lowest energy that is looked at, so no onset is given. A clear window, in which it stays under 1 just above the plasmon, is looked for only where the plasmon lies under 5 eV.", "At 633 nm, by axis, ε is −1.3 + 12i along a, 1.1 + 16i along b and 0.73 + 14i along c. Depending on the polarisation, it reflects 48% along a, 49% along b and 46% along c, a contrast of 2 points by the unrounded values.", "The absorption of a small sphere of it in water has no strong, clear peak between 0.5 and 5 eV, but rises to 47 μm² per μm³ by 5 eV. The sphere's plasmon needs ε₁ near −3.5 and a small ε₂.", "From 1.85 eV to 2.03 eV, ε₁ is negative for one polarisation and positive for another, and that is the widest of several such stretches. But to count as hyperbolic it has to be larger in size than ε₂ in both, and no such range is 0.05 eV wide. Within that stretch it comes nearest at 1.98 eV, where ε is −0.99 + 12i along a, 1.0 + 16i along b and 1.1 + 14i along c."]}, "run_times": {"this_property": ["r²SCAN single point with independent-particle optics (12 atoms, 320 k-points, 160-point k-mesh for the optics, 196 bands, k·p interpolation between the k-points): 3.0 min on 4 vCPUs (AMD EPYC)."]}}